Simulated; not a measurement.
{"formula": "Sc2Pt2Al3Si", "space_group": "Cm", "property": "electric field gradients and quadrupole couplings", "method": {"name": "r²SCAN", "program": "dft", "known_error": "These runs use's own PAW data, which differ from the ground state's."}, "notes": ["The gradients are for atoms at rest. Vzz is the tensor's principal value of largest size. A coupling is the size of eQVzz/h, for the isotope's tabulated quadrupole moment Q (Stone, IAEA, INDC(NDS)-0833, 2021). A site's number counts its element's sites in the structure's order.", "Spin–orbit coupling is left out, which can move the gradients at and beside Pt. In our tests it moved some heavy elements' by next to nothing, and Bi's in Bi₂Se₃ by over half."], "caution": "Some of these results are doubtful; see the notes after them.", "values": {"sites": {"Sc1": {"Vzz_1e21_V_per_m2": 3.08, "asymmetry": 0.99, "isotope": "45Sc", "quadrupole_coupling_size_MHz": 16.4, "highest_NQR_line_MHz": 3.14}, "Sc2": {"Vzz_1e21_V_per_m2": -3.79, "asymmetry": 0.75, "isotope": "45Sc", "quadrupole_coupling_size_MHz": 20.2, "highest_NQR_line_MHz": 4.06}, "Pt1": {"Vzz_1e21_V_per_m2": 13.1, "asymmetry": 0.44, "Vzz_axis": "at 41° to its shortest bond (to Al)"}, "Pt2": {"Vzz_1e21_V_per_m2": 14.0, "asymmetry": 0.17, "Vzz_axis": "at 27° to its shortest bond (to Si)"}, "Al1": {"Vzz_1e21_V_per_m2": 1.28, "asymmetry": 0.72, "isotope": "27Al", "quadrupole_coupling_size_MHz": 4.55, "highest_NQR_line_MHz": 1.26}, "Al2": {"Vzz_1e21_V_per_m2": 1.85, "asymmetry": 0.21, "isotope": "27Al", "quadrupole_coupling_size_MHz": 6.55, "highest_NQR_line_MHz": 1.95}, "Al3": {"Vzz_1e21_V_per_m2": 0.95, "asymmetry": 0.03, "isotope": "27Al", "quadrupole_coupling_size_MHz": 3.36, "highest_NQR_line_MHz": 1.01}, "Si": {"Vzz_1e21_V_per_m2": 1.36, "asymmetry": 0.62}}}, "structure": {"cell": {"a": 9.725, "b": 4.168, "c": 6.617, "beta": 90.9}, "sites": [["Sc", "2a", 0, 0, 0], ["Sc", "2a", 0.1527, 0, 0.5117], ["Pt", "2a", 0.282, 0, 0.99], ["Pt", "2a", 0.8687, 0, 0.5124], ["Al", "2a", 0.4349, 0, 0.3003], ["Al", "2a", 0.4494, 0, 0.7019], ["Al", "2a", 0.714, 0, 0.2009], ["Si", "2a", 0.71, 0, 0.8012]], "relaxed_in": "r²SCAN", "starting_structure": "a calculated one from the Open Quantum Materials Database"}, "ground_state": {"method": "r²SCAN", "program": "dft", "energy_above_hull_meV_per_atom": 36, "magnetic_order": "none"}, "notes_on_the_results": {"notes": ["By Löwdin's projections in the DFT code, Pt1's d orbitals hold 8.98 electrons, and dxy + dx²−y² − (dxz + dyz)/2 − dz² is +0.01, with z along the axis of Vzz; Pt2's d orbitals hold 8.98 electrons, and dxy + dx²−y² − (dxz + dyz)/2 − dz² is +0.04, with z along the axis of Vzz. These counts move charge from anions to cations, so they compare only between sites with like neighbours, and to about 0.03 electron. A positive imbalance makes Vzz more positive, but uneven p orbitals, which aren't counted, often outweigh it.", "The gradient at Pt1 and Pt2 is what is left of large parts that cancel.", "At Sc1, Sc2, Al1, Al2, Al3 and Si, a coarser mesh of k-points may change the gradient by up to a quarter, or by 0.04 × 10²¹ V/m² where it is small.", "We haven't compared a gradient at Pt1 and Pt2 with measurement, so the known error doesn't cover it.", "Where the asymmetry is near 1, Vzz's sign and axis say little."]}, "run_times": {"this_property": ["r²SCAN single point with electric field gradients (8 atoms, 3,240 k-points): 91 s on 16 vCPUs (Intel Xeon).", "r²SCAN single point with electric field gradients on a coarser k-mesh as a check (8 atoms, 1,350 k-points): 84 s on 4 vCPUs (Intel Xeon).", "r²SCAN single point (8 atoms, 750 k-points): 18 s on 16 vCPUs (AMD EPYC).", "Together these used 35 vCPU-minutes."]}}